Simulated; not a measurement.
{"material": "amorphous Hf₅₅Al₂₁La₁₈Lu₆ oxide", "family": "amorphous high-κ oxides", "design": {"base": "Hf", "second": "Al", "second_percent": 21, "third": "Lu", "third_percent": 6, "fourth": "La", "fourth_percent": 18, "nitrogen": 0}, "nominal_atomic_percent": {"Al": 7.57, "Hf": 19.82, "La": 6.49, "Lu": 2.16, "O": 63.96}, "method": "One cell of this glass, which learned potentials quenched from the melt and DFT then relaxed. One cell's values scatter about the glass's. Springs kept the hot anions from pairing. So fast a quench leaves more disorder than a real glass has, and the composition may really crystallise or unmix. VASP then calculated the cells in r²SCAN+rVV10 at one k-point, without spin. A cell counts as relaxed if no force is over 0.15 eV/Å. A learned potential proposes how the ions follow a strain or a field, and directions in which it slides are pinned. That can leave one cell's modulus a fifth too high. The moduli are Voigt's averages, an upper bound. Neighbours are counted within 1.32 times the cation's usual distance to its three nearest anions, and their means are over the cations. The mean bond length averages each kind of bond's median. The formation energy is from the elements' crystals and molecules, whose runs had their own cutoff and k-meshes, with no correction. The electrons' responses are plain r²SCAN's. The spectrum is of independent electrons on a finer mesh, with the empty bands raised by HSE06's shift. Tauc's line is fitted where α is 30,000 to 200,000 per cm, and no gap is given where it ends well below the cells' lowest transitions. The index is at 633 nm, from ε∞ in a finite field, with that spectrum's dispersion.", "check_against_measurements": {"summary": "Against measurements on dense films and bulk glasses of oxides and oxynitrides, this method's mean error, and its root-mean-square error in a change, were: density 1% low and 5% (45 cases); Young's modulus 18% low and 21% (29 cases); index 1% high and 3% (34 cases); dielectric constant κ 3% low and 37% (76 cases); Tauc gap 13% low and 23% (31 cases, and 1 with no value). Over amorphous materials of all sorts, they were 1% high and 2% for 50 bond lengths, and 1% high and 13% for 53 coordination numbers. No formation energy or thermal conductivity was compared.", "properties": {"density": {"bar": "met", "least_change_taken_as_resolved": "12%"}, "Young's modulus": {"bar": "missed, with an error in a change of 21% (23% among films), against a bar of 11% and 64% for predicting no change", "least_change_taken_as_resolved": "26%"}, "refractive index": {"bar": "missed, with an error in a change of 4.1% among films, against a bar of 3.5% and 19% for predicting no change", "least_change_taken_as_resolved": "7%"}, "dielectric constant κ": {"bar": "missed, with an error in a change of 37% (45% among films), against a bar of 15% and 90% for predicting no change", "least_change_taken_as_resolved": "57%"}, "Tauc gap": {"bar": "missed, with an error in a change of 23%, against a bar of 9% and 39% for predicting no change", "least_change_taken_as_resolved": "26%"}, "mean bond length": {"bar": "missed, with an error in a change of 2.7% among films, against a bar of 2% and 22% for predicting no change", "least_change_taken_as_resolved": "4%"}, "mean coordination number": {"bar": "missed, with an error in a change of 13% (15% among films), against a bar of 10% and 69% for predicting no change", "least_change_taken_as_resolved": "17%"}}}, "atoms_in_the_cell": {"Al": 7, "Hf": 19, "La": 7, "Lu": 2, "O": 62}, "density_g_per_cm3": 7.635, "youngs_modulus_gpa": 129.608, "mean_coordination": 6.086, "mean_bond_length_angstrom": 2.17, "formation_energy_ev_per_atom": -3.673, "static_dielectric_constant": 17.903, "refractive_index": 1.993, "tauc_gap_ev": 5.628, "bulk_modulus_gpa": 121.34, "shear_modulus_gpa": 49.021, "electronic_dielectric_constant": 3.868, "hse06_gap_between_levels_at_gamma_ev": 5.502, "failures": [], "structure_from_the_learned_potential": {"cubic_cell_side_angstrom": 10.895, "positions_angstrom": {"Al": [[6.166, 1.334, 1.192], [9.992, 6.496, 8.072], [9.519, 1.659, 5.234], [7.59, 3.971, 4.33], [8.374, 10.036, 1.058], [5.778, 4.325, 1.855], [6.035, 3.836, 9.595]], "Hf": [[4.772, 7.911, 4.398], [1.311, 2.189, 2.405], [4.835, 2.112, 4.268], [0.116, 0.436, 0.058], [6.682, 1.927, 7.287], [4.282, 10.634, 6.912], [1.745, 2.021, 5.563], [10.218, 10.109, 3.788], [2.909, 10.057, 2.561], [3.902, 3.82, 7.474], [4.223, 7.362, 1.245], [10.401, 5.721, 0.482], [2.953, 4.71, 0.253], [1.365, 8.178, 10.164], [6.734, 10.347, 3.974], [0.953, 7.24, 2.965], [7.388, 7.227, 10.085], [5.926, 9.846, 9.708], [3.101, 4.95, 3.991]], "La": [[3.391, 1.369, 10.053], [8.019, 6.973, 3.046], [10.868, 3.182, 8.688], [6.722, 6.078, 7.018], [1.302, 8.602, 6.12], [10.459, 4.963, 5.288], [9.112, 10.295, 8.038]], "Lu": [[8.552, 2.552, 0.091], [3.955, 7.582, 8.447]], "O": [[0.68, 7.462, 1.025], [5.651, 7.167, 2.697], [0.262, 1.132, 4.061], [4.62, 3.746, 3.065], [1.63, 6.259, 4.647], [7.257, 4.56, 2.703], [10.682, 7.071, 6.601], [8.454, 7.308, 8.345], [4.891, 5.41, 0.832], [4.13, 5.763, 7.524], [5.682, 8.164, 0.092], [2.613, 5.652, 2.11], [4.542, 1.707, 7.727], [1.491, 3.539, 4.004], [5.627, 0.538, 5.549], [2.492, 0.292, 6.328], [6.645, 8.552, 4.93], [7.137, 2.467, 9.248], [9.105, 3.154, 4.403], [5.196, 0.276, 0.227], [2.742, 2.908, 1.113], [10.36, 10.069, 5.906], [0.099, 9.682, 9.79], [4.163, 3.72, 9.623], [6.658, 10.841, 8.095], [3.572, 3.3, 5.454], [1.781, 0.451, 1.38], [4.08, 10.033, 8.839], [10.129, 8.055, 3.774], [6.043, 8.096, 8.499], [5.98, 1.212, 2.903], [9.73, 4.838, 7.548], [2.981, 1.231, 3.675], [7.925, 9.418, 10.324], [3.107, 6.774, 10.353], [7.992, 5.544, 5.099], [6.188, 3.05, 0.635], [10.599, 2.186, 1.203], [1.301, 1.364, 9.628], [3.991, 8.71, 6.23], [5.994, 3.893, 7.636], [1.1, 4.64, 10.542], [3.145, 7.939, 3.038], [2.02, 3.178, 7.444], [8.552, 0.341, 4.294], [7.638, 9.335, 2.478], [4.514, 6.006, 4.918], [9.363, 4.347, 10.423], [7.778, 0.781, 0.984], [10.034, 10.233, 1.62], [8.614, 6.835, 0.705], [6.44, 2.985, 5.245], [6.658, 5.476, 9.579], [1.991, 8.256, 8.268], [1.306, 9.436, 3.587], [9.571, 1.183, 9.683], [10.842, 6.811, 9.58], [2.979, 9.076, 0.75], [4.745, 9.85, 3.439], [10.836, 2.43, 6.254], [10.499, 5.678, 2.565], [8.525, 1.389, 6.763]]}}, "structure_relaxed_by_dft": {"cubic_cell_side_angstrom": 10.863, "positions_angstrom": {"Al": [[6.141, 1.308, 1.198], [9.977, 6.475, 8.056], [9.509, 1.645, 5.221], [7.579, 3.946, 4.306], [8.359, 9.987, 1.065], [5.754, 4.298, 1.838], [6.01, 3.835, 9.543]], "Hf": [[4.761, 7.895, 4.377], [1.299, 2.177, 2.407], [4.817, 2.09, 4.256], [0.099, 0.449, 0.052], [6.663, 1.941, 7.243], [4.303, 10.597, 6.905], [1.753, 2.011, 5.571], [10.192, 10.072, 3.784], [2.898, 10.043, 2.549], [3.894, 3.842, 7.443], [4.17, 7.319, 1.249], [10.357, 5.7, 0.494], [2.932, 4.679, 0.247], [1.339, 8.166, 10.158], [6.718, 10.31, 3.969], [0.958, 7.22, 2.975], [7.359, 7.214, 10.035], [5.922, 9.842, 9.672], [3.113, 4.924, 3.984]], "La": [[3.391, 1.364, 10.003], [8.003, 6.941, 3.044], [10.815, 3.167, 8.65], [6.707, 6.109, 6.961], [1.362, 8.588, 6.128], [10.453, 4.946, 5.269], [9.096, 10.251, 7.984]], "Lu": [[8.498, 2.562, 0.116], [3.991, 7.553, 8.556]], "O": [[0.656, 7.436, 1.045], [5.634, 7.181, 2.645], [0.259, 1.123, 4.062], [4.608, 3.717, 3.048], [1.663, 6.243, 4.649], [7.241, 4.533, 2.679], [10.709, 7.049, 6.609], [8.454, 7.308, 8.322], [4.87, 5.384, 0.821], [4.127, 5.787, 7.504], [5.547, 8.088, 10.812], [2.634, 5.659, 2.111], [4.527, 1.728, 7.678], [1.501, 3.527, 3.998], [5.62, 0.531, 5.522], [2.501, 0.283, 6.326], [6.643, 8.5, 4.92], [7.091, 2.452, 9.214], [9.093, 3.133, 4.381], [5.16, 0.248, 0.254], [2.734, 2.893, 1.132], [10.348, 10.048, 5.915], [0.055, 9.656, 9.765], [4.141, 3.718, 9.588], [6.597, 10.819, 8.03], [3.579, 3.291, 5.435], [1.768, 0.446, 1.362], [4.069, 10.024, 8.831], [10.091, 8.028, 3.783], [6.081, 8.125, 8.403], [5.989, 1.204, 2.907], [9.677, 4.832, 7.516], [2.97, 1.206, 3.661], [7.879, 9.379, 10.314], [3.026, 6.706, 10.352], [7.983, 5.521, 5.069], [6.153, 3.018, 0.63], [10.553, 2.189, 1.207], [1.296, 1.362, 9.593], [3.993, 8.695, 6.188], [5.981, 3.906, 7.593], [1.065, 4.586, 10.544], [3.126, 7.937, 3.038], [2.007, 3.201, 7.404], [8.529, 0.33, 4.299], [7.612, 9.297, 2.474], [4.559, 5.977, 4.877], [9.291, 4.364, 10.371], [7.752, 0.754, 0.984], [10.014, 10.198, 1.627], [8.573, 6.826, 0.702], [6.429, 2.971, 5.227], [6.609, 5.478, 9.537], [2.027, 8.256, 8.286], [1.303, 9.414, 3.589], [9.531, 1.202, 9.652], [10.819, 6.769, 9.567], [2.923, 9.03, 0.732], [4.744, 9.825, 3.409], [10.805, 2.421, 6.245], [10.473, 5.646, 2.586], [8.512, 1.389, 6.747]]}}, "run_times": ["melt and quench on the learned potential PET-MAD-S 1.6 (with VASP's single points, to correct its pressure), 6 runs (97 to 100 atoms): 6,465 to 9,361 s each on 4 vCPUs (AMD EPYC).", "r²SCAN+rVV10 relaxation in VASP, 6 runs (97 to 100 atoms): 780 to 3,569 s each on 16 vCPUs (AMD EPYC, Intel Xeon).", "r²SCAN response to a field in VASP, 4 runs (97 to 100 atoms): 1,472 to 1,925 s each on 16 vCPUs (Intel Xeon).", "r²SCAN+rVV10 force constants in VASP, 4 runs (97 to 100 atoms): 556 to 1,087 s each on 16 vCPUs (AMD EPYC, Intel Xeon).", "r²SCAN+rVV10 elastic constants in VASP, 6 runs (97 to 100 atoms): 1,446 to 3,641 s each on 16 vCPUs (AMD EPYC, Intel Xeon).", "HSE06 levels in VASP, 4 runs (97 to 100 atoms): 192 to 492 s each on 16 vCPUs (AMD EPYC, Intel Xeon).", "r²SCAN optical spectrum in VASP, 4 runs (97 to 100 atoms): 740 to 1,139 s each on 16 vCPUs (AMD EPYC, Intel Xeon)."]}